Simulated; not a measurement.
{"property": "capture of carriers at a defect's level", "host": "β-Ga₂O₃", "formula": "Ga2O3", "space_group": "C2/m", "defect": "Ca on a site of Ga next to Li on a site of Ga", "symbol": "Ca_Ga–Li_Ga", "level": "(-1/-2)", "lies_on": "site 1 of Ga's 2 kinds (4 O at a mean 1.84 Å in the crystal) and site 2 of Ga's 2 kinds (6 O at a mean 2.00 Å in the crystal)", "series": ["Capture at the levels of Ca_Ga–Li_Ga in β-Ga₂O₃", "Capture at the (-1/-2) level of Ca_Ga in β-Ga₂O₃, alone and with a neighbouring defect", "Capture at the (-1/-2) level of Li_Ga in β-Ga₂O₃, alone and with a neighbouring defect"], "method": "Every value is calculated by DFT, and not measured, in our plane-wave PAW DFT code. Each is under its method's name: the screened hybrid HSE06; DD-r²SCAN, which is r²SCAN with a share of 1/ε∞ = 0.265 of unscreened exact exchange; the middle-range hybrid HISS; or plain r²SCAN, whose gap is too narrow. The cell has 170 sites, on r²SCAN's lattice, with one mean-value k-point and smooth cutoffs centred on 510 eV (HSE06 and HISS) and 540 eV (DD-r²SCAN and r²SCAN). Each charge's start came from a search of many sites, shapes and spins in r²SCAN and HSE06, on an earlier build. HSE06 relaxed those starts. To find two states that a downhill path joins, one charge's structure is then given the other charge and relaxed. Each method relaxed both states at those spins, and followed each along the line through the minima, with closed shells kept unpolarised. Lower electronic states were searched for at both minima's structures, and not at the other points. The points take a looser SCF tolerance than the default, which moved a test's energy by under 0.2 meV. Where the carrier leaves its orbital on the defect, the difference of the two curves is extended as a straight line. Levels have Kumagai and Oba's correction (Phys. Rev. B 89, 195205), and count from that method's own band edges. The ions beyond the cell are added, as a second vibration that a point charge displaces, to the relaxation energies, Huang–Rhys factors, light, barriers and cross-sections. Cross-sections follow Alkauskas, Yan and Van de Walle (Phys. Rev. B 90, 075202), on each method's anharmonic curves. All take HSE06's electron–phonon coupling with the bands within 26 meV of the edge, uncorrected for the cell's charge, and a point charge's Sommerfeld factor at HSE06's harmonic mean mass. That analysis is by our own code. There is no spin–orbit coupling, dispersion term, vibrational entropy or narrowing of the gap by vibrations.", "lab_check": {"result": "This kind missed most of the marks that were set before it was compared with measurements. Only its levels passed. The figures are HSE06's, mostly for Si, Ge and GaN, and no gate oxide or silicon nitride was checked.", "levels": "Passed in HSE06 and DD-r²SCAN, and missed in the other two. 55 of 57 were found, and missed by 0.13 eV on average (10% of the gap), and by up to 0.67. DD-r²SCAN's missed by 0.13, HISS's by 0.18 and r²SCAN's by 0.28. Differences within a host missed by 0.14 eV, which is 90% of their mean size, though those over 0.2 eV had the right sign in 93% of pairs. The only three in oxides (Ga₂O₃ and ZnO) were all about 0.4 eV too shallow (34 to 71% of their depth). HSE06's gaps of GaN and AlN are 8% too narrow, and the other hybrids' 5 to 16% too wide. Oxides' gaps may be further off.", "relaxation_energies": "Missed. 20 were too large by 0.17 eV on average (53% of the measured mean), as an offset and not a factor, and the other hybrids' were larger still. In GaN about 0.07 eV of that comes from how the measured ones are defined. Changes within a host were good to 28%, and those over 0.1 eV had the right sign in 96% of pairs. Ten phonon energies were 37% too low, largely as they leave out the ions beyond the cell.", "light": "Missed. All 16 energies were too low, by 0.45 eV on average (17%; DD-r²SCAN's missed by 12% and HISS's by 11%) and by up to 1.3 in ZnO, though changes over 0.2 eV within a host all had the right sign. Ten widths in GaN were within 11% on average, but their order was unreliable.", "cross_sections": "Missed badly. 30 of 44 got a value. The 16 that release under three times their relaxation energy were off by a median factor of 10, and by up to 10⁵. The other 14 were off by a median factor of about 6,000, and by up to 10¹⁰ or more, nearly all too low, as were all 7 at attractive centres.", "barriers": "Missed. The cross-sections' own had a value for only 11, which missed by 0.02 eV on average, or as much as their size. Of the 16 classical barriers on the curves, 8 were under 0.1 eV, and the rest were 0.12 to 2.3 eV. So a high barrier or a small cross-section here doesn't show that the real capture is slow."}, "known_error": "A random sample, of 69 levels of 25 defects, was repeated in HSE06 in a cell about twice as large, at one k-point. In gaps over 2 eV the levels moved by 0.3% of the gap on average, the relaxation energies by 1.5% of their mean and the barriers by 5% of theirs. In narrower gaps those were 1.3%, 7% and 27%, the last mostly in a few cases. Cross-sections typically moved under twofold, but at worst by over 10⁵ (in Ge). By the later, fuller set of those repeats, about one in nine distances between the minima, and one in seven Huang–Rhys factors, moved by 10% or more. Searching 26 crossings in all coordinates changed their barriers by about 20% of their mean, and lowered 5 by over 0.1 eV. In a small cell, VASP's HSE06 repeated 172 sums of the two relaxation energies to 0.3% of their mean in the wider gaps, and to 0.5% in the narrower. In one more it ended in another electronic state, and was 55% higher. A barrier that rests on an extended curve is rough. Searching 61 defects again, with three times the random moves, found a lower state at 7 of their 183 stable charges (4%).", "definitions": "Q is the mass-weighted distance along the straight line from the higher charge's minimum (x = 0) to the lower's (x = 1). A charge's relaxation energy is its energy at the other's structure above its own minimum. Its phonon energy is from the cell's curvature along Q about that minimum, and its Huang–Rhys factor counts the phonons in its relaxation. A barrier on the curves is the least classical energy at which the two states meet, with the carrier at its band's edge. Tunnelling or a crossing off the line can make a real activation energy far lower, and a repulsive centre's field adds to it. Marcus's is (released − λ)²/4λ, for the mean relaxation energy λ, where the two are within twofold. A capture is inverted if it releases more than the final charge's relaxation energy. Light's energies are vertical ones, between the level and that band's edge. They're given where they lie in the gap and both charges keep the carrier on the defect, and don't show that it glows. A width is at half height, for a Gaussian. It takes one vibration along the line for all those in the cell, and so is narrower than they would give wherever soft and stiff ones both take part. A cross-section is for direct capture by many phonons alone, into one final structure, and is the coefficient over √(3kT/m), with the density-of-states mass. It leaves out capture through excited or hydrogen-like states, other vibrations, Auger capture and light, so a real one can be far larger. The carrier is taken to be in its band, though many oxides trap holes by themselves. A host's atom between the sites, with an empty site beside it, has sometimes just swung aside by about 1 Å, with its bonds whole. A small v is a vacancy.", "notes_with_values_in_HSE06_unless_they_name_another_method": ["In this host HSE06 traps a hole with no defect, about 0.24 eV from its band's edge. So a defect binds one only by as much as its level is deeper than that.", "Some of these results are doubtful; see the notes after them."], "band_gap_eV": {"HSE06": 4.21, "DD-r²SCAN": 5.54, "HISS": 5.39, "r²SCAN": 3.02}, "level_above_valence_band_eV": {"HSE06": 2.19, "DD-r²SCAN": 2.56, "HISS": 2.65, "r²SCAN": 1.13}, "distance_between_the_minima_u½Å": {"HSE06": 5.4, "DD-r²SCAN": 5.61, "HISS": 5.75, "r²SCAN": 4.84}, "longest_move_of_an_atom_Å": {"HSE06": 0.72, "DD-r²SCAN": 0.77, "HISS": 0.81, "r²SCAN": 0.62}, "part_of_each_relaxation_energy_from_ions_beyond_the_cell_eV": 0.3, "states": [{"charge": -1, "net_spin_μB": 0, "structure_in_HSE06": "One Ca lies 0.44 Å from a 6-fold site of Ga, with 6 O at 2.16 to 2.52 Å. One Li lies 0.47 Å from a 4-fold site of Ga, with 4 O at 1.79 to 1.92 Å. Those two atoms are 3.19 Å apart. Of the host's other atoms, these have drawn together: O–O from 2.95 to 1.46 Å. Of the host's other atoms, these have drawn apart: Ga–O from 1.94 to 2.54 Å.", "relaxation_energy_eV": {"HSE06": 2.74, "DD-r²SCAN": 3.12, "HISS": 3.59, "r²SCAN": 1.47}, "phonon_energy_meV": {"HSE06": 79, "DD-r²SCAN": 80, "HISS": 86, "r²SCAN": 70}, "Huang_Rhys_factor": {"HSE06": 35.0, "DD-r²SCAN": 39.0, "HISS": 42.0, "r²SCAN": 20.0}}, {"charge": -2, "net_spin_μB": 1, "structure_in_HSE06": "One Ca lies on a 6-fold site of Ga, with 6 O at 2.15 to 2.36 Å. One Li lies on a 4-fold site of Ga, with 4 O at 1.84 to 1.95 Å. Those two atoms are 3.35 Å apart.", "relaxation_is_a_rough_one_from_an_extended_curve_in": "HSE06, DD-r²SCAN, HISS and r²SCAN", "relaxation_energy_eV": {"HSE06": 4.44, "DD-r²SCAN": 5.03, "HISS": 5.3, "r²SCAN": 3.96}, "phonon_energy_meV": {"HSE06": 37, "DD-r²SCAN": 40, "HISS": 42, "r²SCAN": 34}, "Huang_Rhys_factor": {"HSE06": 120.0, "DD-r²SCAN": 120.0, "HISS": 120.0, "r²SCAN": 110.0}}], "electron_capture": {"reaction": "Ca_Ga–Li_Ga(-1) + e⁻ → Ca_Ga–Li_Ga(-2)", "centre": "repulsive", "energy_released_eV": {"HSE06": 2.02, "DD-r²SCAN": 2.98, "HISS": 2.74, "r²SCAN": 1.89}, "Marcus's_barrier_eV": {"HSE06": 0.17, "DD-r²SCAN": 0.07, "HISS": 0.16}, "no_cross_section": "No usable electron–phonon coupling was obtained."}, "hole_capture": {"reaction": "Ca_Ga–Li_Ga(-2) + h⁺ → Ca_Ga–Li_Ga(-1)", "centre": "attractive", "energy_released_eV": {"HSE06": 2.19, "DD-r²SCAN": 2.56, "HISS": 2.65, "r²SCAN": 1.13}, "barrier_on_the_curves_eV": {"r²SCAN": 0.09}, "Marcus's_barrier_eV": {"HSE06": 0.14, "DD-r²SCAN": 0.14, "HISS": 0.18}, "no_cross_section": "No usable electron–phonon coupling was obtained."}, "agreement_between_methods": {"the_level_lies": {"in the gap's upper half": "HSE06", "in the gap's lower half": "DD-r²SCAN, HISS and r²SCAN"}, "the_lower_barrier_on_the_curves_is": {"the hole's": "HSE06, DD-r²SCAN, HISS and r²SCAN"}, "the_electron's_capture_is": {"not inverted": "HSE06, DD-r²SCAN, HISS and r²SCAN"}, "the_hole's_capture_is": {"not inverted": "HSE06, DD-r²SCAN, HISS and r²SCAN"}, "range_of_λ_among_the_hybrids_as_percent_of_its_mean": 21}, "atoms_in_HSE06": {"orbital_that_takes_the_carrier": "By Löwdin's projections at x = 0.43 and one k-point, which can make like atoms differ, it has 49% on O4 (mostly p) and 37% on O3 (mostly p), and 1% on the half of the atoms that is furthest from the defect.", "bonds_and_near_distances_that_change_most_Å_from_-1_to_-2": ["O4–O3 1.463 → 2.666", "Ga1–O3 2.544 → 1.838", "O2–Ca1 2.947 → 3.124", "O9–Ca1 2.522 → 2.361", "Ga1–O10 1.927 → 2.028", "O4–Ca1 2.372 → 2.281"], "columns": "atom | place at x = 0, in Å from the defect's middle | move to x = 1, in Å | moments at x = 0 and 1, in μB | Bader charges likewise", "nearest_atoms": ["Ca1 | 0.07 -0.61 1.47 | -0.03 -0.11 0.21 | 0.00 0.01 | 1.60 1.59", "Li1 | -0.07 0.61 -1.47 | -0.05 0.19 0.16 | 0.00 0.01 | 0.88 0.89", "O1 | 1.41 0.77 -2.47 | -0.04 0.02 0.03 | 0.00 0.00 | -1.38 -1.37", "O2 | -1.09 -0.84 -1.23 | 0.00 0.06 0.00 | 0.00 0.01 | -1.39 -1.38", "O3 | -0.73 2.16 -0.78 | -0.40 0.17 -0.57 | 0.00 0.05 | -0.75 -1.34", "O4 | 0.01 1.43 0.26 | 0.40 -0.22 0.26 | 0.00 0.84 | -0.75 -0.81", "O5 | -2.09 -0.73 1.54 | -0.02 0.00 -0.01 | 0.00 0.00 | -1.36 -1.36", "O6 | 0.53 -2.53 0.56 | 0.00 -0.01 0.02 | 0.00 0.00 | -1.37 -1.37", "O7 | 2.06 -0.69 2.60 | 0.04 -0.02 0.05 | 0.00 0.00 | -1.37 -1.37", "O8 | -0.11 0.96 3.26 | 0.02 0.00 0.08 | 0.00 0.00 | -1.36 -1.36", "O9 | -0.09 -2.35 3.28 | 0.02 -0.04 0.05 | 0.00 0.00 | -1.35 -1.36", "Ga1 | -3.12 2.28 -1.64 | 0.17 0.03 0.00 | 0.00 0.00 | 2.02 2.03", "O10 | -4.91 2.32 -2.33 | 0.07 0.01 -0.02 | 0.00 0.00 | -1.36 -1.35"]}, "curves_in_HSE06": {"columns": "x | Q in u½Å | the cell's energy in eV above its own minimum, of Ca_Ga–Li_Ga(-1) | of Ca_Ga–Li_Ga(-2). Brackets mark a point that the curve leaves out, as one charge's electrons are changing their state there or before it, and a dash one that wasn't obtained.", "points": ["-0.28 | -1.50 | 2.666 | (5.662)", "-0.22 | -1.19 | 1.452 | (4.450)", "-0.16 | -0.85 | 0.628 | (3.628)", "-0.11 | -0.60 | 0.281 | (3.283)", "0.00 | 0.00 | 0.000 | (3.003)", "0.14 | 0.77 | 0.272 | 2.802", "0.29 | 1.54 | 0.822 | 1.745", "0.43 | 2.32 | 1.407 | 1.045", "0.57 | 3.09 | 1.892 | 0.592", "0.71 | 3.86 | 2.175 | 0.284", "0.86 | 4.63 | 2.314 | 0.081", "1.00 | 5.40 | 2.443 | 0.000", "1.20 | 6.46 | 2.826 | 0.221", "1.31 | 7.10 | 3.283 | 0.635", "1.44 | 7.80 | 4.097 | 1.435", "1.57 | 8.48 | 5.291 | 2.637"]}, "host_crystal": {"primitive_cell_Å": ["0.0000 3.0398 0.0000", "-1.3888 0.0000 5.6410", "6.1283 -1.5199 0.0022"], "supercell_matrix": [[-2, -2, -1], [-4, 1, 0], [1, -1, -2]], "nearest_image_Å": 12.6, "means_over_directions_in_r²SCAN": {"optical_permittivity": 3.78, "static_permittivity": 11.0, "mean_longitudinal_optical_phonon_meV": 80}, "masses_of_one_band_and_valley_in_HSE06": {"electron": {"density_of_states": 0.27, "harmonic_mean": 0.27}, "hole": {"density_of_states": 3.7, "harmonic_mean": 3.6}}}, "notes_on_the_results": {"notes_with_values_in_HSE06_unless_they_name_another_method": ["At the other charge's structure Ca_Ga–Li_Ga(-1) has a lower electronic state than the one whose values are given: by 1.12 eV in HSE06 (net spin 2 μB), 1.71 eV in DD-r²SCAN (net spin 2 μB), 1.83 eV in HISS (net spin 2 μB) and 0.60 eV in r²SCAN (net spin 2 μB).", "When the lowest Ca_Ga–Li_Ga(-1) was given an electron, a carrier stayed spread over the cell as it relaxed.", "In HSE06, DD-r²SCAN, HISS and r²SCAN an atom moves by over 0.6 Å, so one straight vibration describes the change only roughly."]}, "run_times": ["HSE06 relaxation and search for lower electronic states in our DFT code, 4 runs (170 atoms): 22 to 38 s each on one H100.", "HSE06 in our DFT code: both charges' relaxations, the points of both curves, and the searches for lower electronic states (170 atoms): 403 s on one H100.", "HSE06 relaxation of the perfect supercell, and band edges in the primitive cell, in our DFT code (170 atoms): 19 s on one H200.", "DD-r²SCAN in our DFT code: both charges' relaxations, the points of both curves, and the searches for lower electronic states (170 atoms): 465 s on one H100.", "DD-r²SCAN relaxation of the perfect supercell, and band edges in the primitive cell, in our DFT code (170 atoms): 17 s on one H200.", "HISS in our DFT code: both charges' relaxations, the points of both curves, and the searches for lower electronic states (170 atoms): 396 s on one H100.", "HISS relaxation of the perfect supercell, and band edges in the primitive cell, in our DFT code (170 atoms): 51 s on one H200.", "r²SCAN in our DFT code: both charges' relaxations, the points of both curves, and the searches for lower electronic states (170 atoms): 1,397 s on 32 vCPUs (Intel Xeon 6975P-C).", "r²SCAN relaxation of the perfect supercell, and band edges in the primitive cell, in our DFT code (170 atoms): 20 s on 32 vCPUs (AMD EPYC)."]}